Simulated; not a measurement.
{"formula": "Ca2MoO4", "space_group": "Pbca", "property": "surface energy and band edges", "of": {"face": "(0 0 1)", "termination": "O, with Ca at 0.19 Å beneath it as cut"}, "method": {"name": "r²SCAN+U (U = 2.7 eV on Mo) on a slab, with HSE06 for the band edges that are marked so", "program": "dft", "known_error": "Magnets with a gap are untested, and on ten faces of other crystals ionisation energies were on average 0.8 eV too low in r²SCAN and 0.4 eV off in HSE06, and up to 1.7 and 1.1 too low. No slab in those tests had a U."}, "notes": ["The slab was started in the crystal's magnetic order, and no other was tried at the face.", "The moments are sizes, for each element's outermost atoms, however deep those lie. Each is within a sphere whose radius is about 0.4 of its atom's shortest bond, so a change in that bond at the face changes the value by that alone.", "The cut breaks 12.6 Ca–O (2.26 Å) bonds per nm², for the two new faces together.", "In the slab's middle, the orbitals that have a U started from the crystal's own filling. Near its faces they went on from a thinner slab's, which had started from that too. The free atoms were slightly shaken. The outer ions' other fillings weren't searched, and one may lie lower.", "The slab is bare and stoichiometric. A learned potential (PET-OMat) chose its cut and starting positions, from which r²SCAN+U relaxed it, with its middle held. A reconstruction may have been missed.", "The remaining notes are on the crystal's structure and ground state.", "The gap in r²SCAN+U may be too narrow, but a U on Mo or W can also open a gap in a crystal that is really a metal.", "r²SCAN+U can choose the wrong magnetic order, or give one to a crystal that really has none."], "caution": "Some of these results are doubtful; see the notes after them.", "structure": {"cell": {"a": 5.575, "b": 5.692, "c": 11.647}, "sites": [["Ca", "8c", 0.0089, 0.0553, 0.35], ["Mo", "4a", 0, 0, 0], ["O", "8c", 0.0875, 0.0356, 0.8334], ["O", "8c", 0.1971, 0.2103, 0.5333]], "relaxed_in": "r²SCAN+U (U = 2.7 eV on Mo)", "starting_structure": "a calculated one from the Alexandria database", "slab": {"atoms": 56, "thickness_A": 23.3, "surface_cell": {"a": 5.58, "b": 5.69, "gamma": 90.0}}}, "values": {"surface_energy_J_per_m2": 0.93, "ionisation_energy_eV": 3.06, "electron_affinity_eV": 1.48, "ionisation_energy_hse06_eV": 2.94, "electron_affinity_hse06_eV": 1.16, "gap_at_face_eV": 1.58, "tensile_surface_stress_averaged_over_directions_N_per_m": 0.7, "outer_atoms_move_out_from_slab_middle_A": {"O": -0.03}, "moment_within_spheres_of_topmost_atoms_μB": {"Mo": 1.03}, "their_moment_within_spheres_in_the_crystal_μB": {"Mo": 1.06}}, "ground_state": {"method": "r²SCAN+U", "program": "dft", "energy_above_hull_meV_per_atom": 22, "magnetic_order": "antiferromagnetic"}, "notes_on_the_results": {"notes": ["In HSE06 the crystal and the slab may have their open shells in different states, so its band edges are less sure."]}, "run_times": {"this_property": ["The learned potential PET-OMat, first guess at the structure, which DFT may not use (28 atoms): 9 s on 4 vCPUs (AMD EPYC).", "The learned potential PET-OMat, screening and relaxations of candidate slabs, 4 runs: from 88 s (at most 96 atoms, 1 face) to 8.6 min (at most 200 atoms, 5 faces) on 16 vCPUs, summing to 18 min.", "r²SCAN+U relaxation in a fixed cell (28 atoms, 9 k-points, spin-polarised, cell with vacuum, 7 steps): 1.8 min on 4 vCPUs (Intel Xeon).", "r²SCAN+U relaxation in a fixed cell, 8 runs (spin-polarised): from 46 s (28 atoms, 40 k-points, 6 steps) to 3.6 min (56 atoms, 6 k-points, cell with vacuum, 9 steps) on 16 vCPUs, summing to 15 min.", "r²SCAN+U single point, 4 runs (28 atoms, spin-polarised): from 93 s (40 k-points) to 1.8 min (16 k-points, cell with vacuum) on 4 vCPUs (Intel Xeon), summing to 6.5 min.", "r²SCAN+U single point, 7 runs (spin-polarised, cell with vacuum): from 16 s (28 atoms, 9 k-points) to 2.0 min (84 atoms, 8 k-points) on 16 vCPUs (AMD EPYC), summing to 7.2 min.", "r²SCAN+U single point (56 atoms, 8 k-points, spin-polarised, cell with vacuum): 5 s on one H100 GPU.", "r²SCAN+U single point with band energies, 3 runs (spin-polarised, cell with vacuum): from 3.2 min (56 atoms, 16 k-points, bands at 38 k-points) to 4.9 min (84 atoms, 8 k-points, bands at 22 k-points) on 16 vCPUs (AMD EPYC), summing to 12 min.", "r²SCAN+U single point with band energies (28 atoms, 18 k-points, bands at 1 k-point, spin-polarised): 27 s on 4 vCPUs (AMD EPYC).", "HSE06 single point with band energies, 2 runs (28 atoms, 18 k-points, bands at 3 k-points, spin-polarised): 74 to 81 s each on 16 vCPUs (AMD EPYC).", "PBEsol+U single point, 2 runs (28 atoms, 8 k-points, spin-polarised): 16 to 24 s each on 4 vCPUs.", "PBEsol+U search for the lowest filling of the orbitals (28 atoms, 8 k-points, spin-polarised, light settings): 89 s on 4 vCPUs (AMD EPYC).", "HSE06 single point (28 atoms, 9 k-points, spin-polarised, cell with vacuum): 21 min on 16 vCPUs (AMD EPYC).", "HSE06 single point, unfinished, 2 runs (56 atoms, 6 k-points, spin-polarised, cell with vacuum): 10 h each on 16 vCPUs (AMD EPYC).", "Together these used 341 vCPU-hours and 5 s of an H100.", "These runs were for 3 cuts of its faces together."]}}